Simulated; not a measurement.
{"formula": "La3Fe2Ga9", "space_group": "Immm", "property": "magnetic ground state among collinear orders", "method": {"name": "r²SCAN", "program": "dft", "known_error": "On metals of V to Ni other than oxides and halides in our tests, it told rightly whether a magnet has a net moment or is an antiferromagnet in 82 of 96, made strong magnets' net moments 14% too large on average, and gave moments to 13 of 22 that have no magnetic order. Its competing phases and elements may have used any of our builds. Put on one zero, their energies agreed within 0.13 meV per atom in nine of ten, but about one magnetic run in fifty ended in another state."}, "notes": ["The moments are spins alone, and a site's is that within a sphere whose radius is about 0.4 of its atom's shortest bond.", "r²SCAN puts the magnetic metals Cr, Fe and Co too low in energy beside many of their compounds, so one that has been made can seem unstable, most of all where that element is among its competing phases.", "Plain r²SCAN's moments in the antiferromagnetic metals that we tested were about right where the measured ones are large, but 1 to 2 μB too high where those are about 2 μB or less. Plain r²SCAN also gives moments, small or large, to many metals that have no magnetic order."], "caution": "Some of these results are doubtful; see the notes after them.", "structure": {"cell": {"a": 4.341, "b": 9.881, "c": 12.767}, "sites": [["La", "2a", 0, 0, 0], ["La", "4i", 0, 0, 0.3109], ["Fe", "4h", 0, 0.2113, 0.5], ["Ga", "2d", 0.5, 0, 0.5], ["Ga", "8l", 0, 0.2808, 0.1271], ["Ga", "8l", 0, 0.3605, 0.3412]], "relaxed_in": "r²SCAN", "starting_structure": "a guess, made by putting other elements into a known structure and scaling its cell"}, "values": {"magnetic_order": "antiferromagnetic", "kind_of_order_is_decided_in_this_method": true, "net_moment_μB_per_formula_unit": 0.0, "site_moments_μB": {"Fe": [2.68, -2.68]}, "list_of_orders": [{"order": "the ground state's order (spins opposed in all of the Fe–Fe pairs at 4.07 Å, all at 4.35 Å, none at 5.73 Å and half at 6.81 Å)", "energy_meV_per_magnetic_atom": -22}, {"order": "spins opposed in all of the Fe–Fe pairs at 4.07 Å, all at 4.35 Å, all at 5.73 Å and half at 6.81 Å", "energy_meV_per_magnetic_atom": -22}, {"order": "spins opposed in none of the Fe–Fe pairs at 4.07 Å, none at 4.35 Å, none at 5.73 Å and all at 6.81 Å", "energy_meV_per_magnetic_atom": -13.8}, {"order": "spins opposed in none of the Fe–Fe pairs at 4.07 Å, all at 4.35 Å, none at 5.73 Å and half at 6.81 Å", "energy_meV_per_magnetic_atom": -10.9}, {"order": "parallel spins", "energy_meV_per_magnetic_atom": 0}]}, "ground_state": {"method": "r²SCAN", "program": "dft", "energy_above_hull_meV_per_atom": 111}, "notes_on_the_results": {"notes": ["By their coarse meshes of k-points, the list's energies can be several meV off.", "Spins are opposed in all of the Fe–Fe pairs at 4.18 Å and in all at 4.34 Å. The spins form (110) layers 1.7 to 2.3 Å apart, two up and two down.", "This is the lowest state found from 11 collinear starts. The list's distances and energies, per Fe, are from rougher runs with fewer k-points, on the structure relaxed from parallel spins. With the two compared states relaxed and with the full k-points, this state lies 22 meV per Fe below parallel spins. The list leaves out further states, from −9.7 up."]}}